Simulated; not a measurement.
{"series": "Films of MgCuSn (space group F-43m) with diffuse faces", "what_changes": "the face and the current's direction", "about": "These values are gathered from the members' own records, and the series may have further members that aren't given here. A pair of members is compared in the methods that have both. The methods disagree on it if two put it in opposite orders, each by more than any stated margin, and it's otherwise too close to tell if one is within that margin. Signs are counted likewise. A percentage is null where the mean size is within the margin. Agreement between methods doesn't show that they're right.", "quantities": [{"quantity": "the resistivity at 10 nm and 295 K, in µΩ cm", "methods_and_checks": ["Plane-wave PAW DFT, on perfect crystals, each at its functional's own 0 K lattice. Each film or square line is a flawless single crystal at 295 K, with the bulk's bands, and with walls that are assumed to scatter every electron diffusely. Grain boundaries, liners, surface states and confinement are left out, so the narrowest widths only show that model's limit. It's solved in the relaxation-time approximation, in which each state takes the transport time of the nearest patch of the Fermi surface in the bulk's full Boltzmann solution for scattering by phonons. A mean is over 192 evenly spread orientations, as for long grains in series. This model passed its lab check on elemental metals' films. With diffuse faces the main method differed from 16 measured rises in resistivity of thin single-crystal films, of 6 elemental metals and nearly all from one laboratory, by 39% on average (12 too low), where our limit for passing is 50%, and gave about half of the one magnet's. It differed from 12 less certain values by a factor of 1.5 on average. An earlier study of this model missed a stricter limit on more films. Lines are unchecked. No compound has a firm check. The indices count a conventional cell whose a, b and c are 6.18, 6.18 and 6.18 Å."], "members": [{"member": "(001), with the current along [110]", "r²SCAN": 11.2, "PBEsol": 10.8, "RPBE": 12.5, "r²SCAN with spin–orbit coupling": 11.3}, {"member": "(001), with the current at right angles to [110]", "r²SCAN": 11.2, "PBEsol": 10.8, "RPBE": 12.5, "r²SCAN with spin–orbit coupling": 11.3}, {"member": "(110), with the current along [1-10]", "r²SCAN": 9.63, "PBEsol": 9.21, "RPBE": 10.9, "r²SCAN with spin–orbit coupling": 10.2}, {"member": "(110), with the current at right angles to [1-10]", "r²SCAN": 10.2, "PBEsol": 9.8, "RPBE": 11.5, "r²SCAN with spin–orbit coupling": 10.5}, {"member": "(111), with the current along [10-1]", "r²SCAN": 11.4, "PBEsol": 11.0, "RPBE": 12.6, "r²SCAN with spin–orbit coupling": 12.0}, {"member": "(111), with the current at right angles to [10-1]", "r²SCAN": 11.4, "PBEsol": 11.0, "RPBE": 12.6, "r²SCAN with spin–orbit coupling": 12.0}], "agreement": {"margin": 0.1, "all methods": {"on_each_member's_sign": {"agree": 6, "disagree": 0}, "on_each_pair's_order": {"agree": 9, "disagree": 0, "too_close_to_tell": 6}}, "PBEsol against r²SCAN": {"on_each_member's_sign": {"agree": 6, "disagree": 0}, "on_each_pair's_order": {"agree": 13, "disagree": 0, "too_close_to_tell": 2}, "mean_difference": -0.403, "mean_absolute_difference_as_percent_of_the_mean_size": 3.7, "mean_absolute_difference_in_changes_between_members_as_percent_of_their_mean_size": 0.8}, "RPBE against r²SCAN": {"on_each_member's_sign": {"agree": 6, "disagree": 0}, "on_each_pair's_order": {"agree": 9, "disagree": 0, "too_close_to_tell": 6}, "mean_difference": 1.26, "mean_absolute_difference_as_percent_of_the_mean_size": 11.6, "mean_absolute_difference_in_changes_between_members_as_percent_of_their_mean_size": 6.7}, "r²SCAN with spin–orbit coupling against r²SCAN": {"on_each_member's_sign": {"agree": 6, "disagree": 0}, "on_each_pair's_order": {"agree": 13, "disagree": 0, "too_close_to_tell": 2}, "mean_difference": 0.378, "mean_absolute_difference_as_percent_of_the_mean_size": 3.5, "mean_absolute_difference_in_changes_between_members_as_percent_of_their_mean_size": 34.3}}}]}